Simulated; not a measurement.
{"formula": "VO2", "space_group": "Pmma", "property": "magnetic ground state among collinear orders", "method": {"name": "r²SCAN+U (U = 1 eV on V)", "program": "dft", "known_error": "On oxides and halides with a U in our tests, it told rightly whether a magnet has a net moment or is an antiferromagnet in 158 of 184, missed measured ordered moments by 0.3 μB on average, and gave an order to 10 of 11 that really have none."}, "notes": ["The moments are spins alone, and a site's is that within a sphere whose radius is about 0.4 of its atom's shortest bond.", "A label such as V2 counts that element's sites, in the structure's order.", "A U can give moments to a compound with one d electron that really has none, as it does the metal SrVO₃, and VO₂, whose ions really pair."], "caution": "Some of these results are doubtful; see the notes after them.", "structure": {"cell": {"a": 6.252, "b": 2.984, "c": 6.343}, "sites": [["V", "2e", 0.25, 0, 0.2239], ["V", "2f", 0.25, 0.5, 0.7271], ["O", "2e", 0.25, 0, 0.5419], ["O", "2e", 0.25, 0, 0.9459], ["O", "4j", 0.0479, 0.5, 0.2466]], "relaxed_in": "r²SCAN+U (U = 1 eV on V)", "starting_structure": "a calculated one from the Materials Project"}, "values": {"magnetic_order": "ferromagnetic", "kind_of_order_is_decided_in_this_method": true, "net_moment_μB_per_formula_unit": 1.0, "magnetisation_T": 0.39, "site_moments_μB": {"V2": 0.85, "V1": 0.81, "O3": -0.05, "O1": -0.04, "O2": -0.06}, "list_of_orders": [{"order": "parallel spins", "energy_meV_per_magnetic_atom": 0}, {"order": "spins opposed in none of the V–V pairs at 2.99 Å, 1/4 at 3.48 Å and half at 4.44 Å", "energy_meV_per_magnetic_atom": 5.5}, {"order": "spins opposed in half of the V–V pairs at 2.99 Å, 1/4 at 3.48 Å and none at 4.44 Å", "energy_meV_per_magnetic_atom": 7.4}, {"order": "spins opposed in none of the V–V pairs at 2.99 Å, half at 3.48 Å and half at 4.44 Å", "energy_meV_per_magnetic_atom": 10.5}, {"order": "spins opposed in all of the V–V pairs at 2.99 Å, half at 3.48 Å and half at 4.44 Å", "energy_meV_per_magnetic_atom": 13.2}]}, "ground_state": {"method": "r²SCAN+U", "program": "dft", "energy_above_hull_meV_per_atom": 8}, "notes_on_the_results": {"notes": ["By their coarse meshes of k-points, the list's energies can be several meV off.", "The crystal's relaxation began in space group P4_2/mnm with 6 atoms in the primitive cell, and didn't keep that symmetry.", "The crystal lies 8 meV per atom above another structure of this formula, one from our own calculations in space group P2_1/c.", "This is the lowest state found from 11 collinear starts. The list's distances and energies, per V, are from rougher runs with fewer k-points, on the structure to which parallel spins first relaxed. With the two compared states relaxed and with the full k-points, the best other state lies 4.6 meV per V higher. The best other state turns over less often than the simplest orders do, as with two layers up and two down. Against parallel spins, one of the simplest lies at +17.4 meV per V with the full k-points, and any that had only a rougher run may lie lower. The list leaves out further states, from +13.5 up.", "Parallel spins gain 6.6 meV per V by a distortion that changes the crystal's symmetry, to which an opposed order led, and the comparison allows for that.", "The electrons with a U may settle in several states, and this is the lowest that a search found in this cell. A run that starts from free atoms' orbitals, with high parallel spins, ends instead in a metal. Before DFT's relaxation, which may have begun from a structure that a learned potential had relaxed, that lies 72 meV per atom above the lowest state that a search of the orbitals finds."]}}